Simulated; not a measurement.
{"formula": "Li3Co2Fe2O8", "space_group": "P-1", "property": "magnetic ground state among collinear orders", "method": {"name": "r²SCAN+U (U = 2.3 eV on Co and 2.5 eV on Fe)", "program": "dft", "known_error": "On oxides and halides with a U in our tests, it told rightly whether a magnet has a net moment or is an antiferromagnet in 158 of 184, missed measured ordered moments by 0.3 μB on average, and gave an order to 10 of 11 that really have none. Its competing phases and elements may have used any of our builds. Put on one zero, their energies agreed within 0.13 meV per atom in nine of ten, but about one magnetic run in fifty ended in another state."}, "notes": ["The moments are spins alone, and a site's is that within a sphere whose radius is about 0.4 of its atom's shortest bond.", "A label such as Co1 counts that element's sites, in the structure's order.", "The crystal's structure is within 0.1 Å of space group C2/m.", "In our tests on oxides, the gap in r²SCAN with a U missed measured ones by 0.5 eV on average, and was about as often too wide as too narrow.", "With a U, an order of the d orbitals can distort a crystal far more than it really does."], "caution": "Some of these results are doubtful; see the notes after them.", "values": {"magnetic_order": "antiferromagnetic", "kind_of_order_is_decided_in_this_method": true, "net_moment_μB_per_formula_unit": 0.0, "site_moments_μB": {"Co1": [0.99, -0.99], "Fe2": [3.99, -3.99], "Fe1": [3.96, -3.96], "O4": [0.21, -0.21], "O1": [0.2, -0.2], "O3": [0.17, -0.17], "O2": [0.09, -0.09]}, "list_of_orders": [{"order": "the ground state's order (spins opposed in all of the Co1–Fe1 pairs at 2.89 Å, all of the Co1–Fe2 pairs at 2.91 Å, none at 4.94 Å and none of the Co1–Fe1 pairs at 4.97 Å)", "energy_meV_per_magnetic_atom": -15.1}, {"order": "spins opposed in all of the Co1–Fe1 pairs at 2.89 Å, half of the Co1–Fe2 pairs at 2.91 Å, half at 4.94 Å and all of the Co1–Fe1 pairs at 4.97 Å", "energy_meV_per_magnetic_atom": -13.5}, {"order": "spins opposed in all of the Co1–Fe1 pairs at 2.89 Å, all of the Co1–Fe2 pairs at 2.91 Å, all at 4.94 Å and all of the Co1–Fe1 pairs at 4.97 Å", "energy_meV_per_magnetic_atom": -13.1}, {"order": "parallel spins", "energy_meV_per_magnetic_atom": 0}]}, "structure": {"cell": {"a": 5.723, "b": 5.747, "c": 5.762, "alpha": 61.35, "beta": 60.69, "gamma": 60.87}, "sites": [["Li", "1a", 0, 0, 0], ["Li", "1b", 0, 0, 0.5], ["Li", "1c", 0, 0.5, 0], ["Co", "1g", 0, 0.5, 0.5], ["Co", "1h", 0.5, 0.5, 0.5], ["Fe", "1e", 0.5, 0.5, 0], ["Fe", "1f", 0.5, 0, 0.5], ["O", "2i", 0.235, 0.2707, 0.271], ["O", "2i", 0.2444, 0.712, 0.2834], ["O", "2i", 0.2493, 0.2771, 0.7156], ["O", "2i", 0.2717, 0.7369, 0.7422]], "relaxed_in": "r²SCAN+U (U = 2.3 eV on Co and 2.5 eV on Fe)", "starting_structure": "a calculated one from the Materials Project"}, "ground_state": {"method": "r²SCAN+U", "program": "dft", "energy_above_hull_meV_per_atom": 65}, "notes_on_the_results": {"notes": ["By their coarse meshes of k-points, the list's energies can be several meV off.", "The crystal's relaxation began in space group C2/m with 15 atoms in the primitive cell, and didn't keep that symmetry.", "Spins are opposed in all of the Co1–Fe1 pairs at 2.90 Å and in all of the Co1–Fe2 pairs at 2.91 Å. The spins form alternating (−1 1 1) layers, 2.5 Å apart.", "This is the lowest state found from 27 collinear starts. The list's distances and energies, per magnetic atom, are from rougher runs with fewer k-points, on the structure relaxed from parallel spins. With the two compared states relaxed and with the full k-points, this state lies 16.1 meV per magnetic atom below parallel spins. In rougher runs, whose k-points may differ, another magnetic order lies only 2.0 meV per magnetic atom above the one that is given, and has a gap in r²SCAN+U that is about 0.4 eV narrower. The list leaves out further states. The atoms that count as magnetic here are half of the Co and all of the Fe.", "The electrons with a U may settle in several states, and this is the lowest that a search found in this cell. The orbitals with a U have less symmetry than the starting structure, and the atoms were free to follow.", "In r²SCAN+U, the closest state found with a higher spin on some of its Co lies 481 meV per such Co above the ground state. The balance between spin states depends strongly on the U, so the real crystal may be in another.", "Its low-spin Co has almost no moment, but its two spins fill different mixtures of the d orbitals. This method can give that near a spin crossover, and it may not be real.", "Its competing phases had fewer starts in their searches, so one with Co may have a lower state too, which would raise the energy above the hull."]}}